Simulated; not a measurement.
{"series": "AlN with 4 Mg on cation sites and 4 X on cation sites, in a cell of 48 formula units, as a film at -2% strain", "what_changes": "the element X", "about": "These values are gathered from the members' own records, and the series may have further members that aren't given here. A pair of members is compared in the methods that have both. The methods disagree on it if two put it in opposite orders, each by more than any stated margin, and it's otherwise too close to tell if one is within that margin. Signs are counted likewise. A percentage is null where the mean size is within the margin. Agreement between methods doesn't show that they're right.", "quantities": [{"quantity": "the wurtzite phase's gap, in eV", "methods_and_checks": ["DFT, from structures that the learned potential PET-MAD proposed. Each semilocal functional has its own relaxations, and any other method is a single point on those of r²SCAN+rVV10. A film is a bulk cell, strained from its own composition's stress-free wurtzite phase. The gap counts a defect's level. The nearest checks against measurements follow. The HSE06 gap, against AlScN, AlBN, AlYN and ZnMgO films: 12% off on 13 values (mark 10%); the changes are 39% off; 7 of 8 go the right way. This missed our marks."], "members": [{"member": "Ti", "r²SCAN+rVV10": 2.35, "r²SCAN": 2.35, "PBEsol": 2.05, "LDA": 2.04, "HSE06": 3.28}, {"member": "Zr", "r²SCAN+rVV10": 3.01, "r²SCAN": 3.02, "PBEsol": 2.6, "LDA": 2.59, "HSE06": 3.79}, {"member": "Hf", "r²SCAN+rVV10": 3.2, "r²SCAN": 3.22, "PBEsol": 2.75, "LDA": 2.75, "HSE06": 3.99}, {"member": "Si", "r²SCAN+rVV10": 4.41, "r²SCAN": 4.41, "PBEsol": 3.67, "LDA": 3.9, "HSE06": 5.2}], "agreement": {"margin": 0.03, "all methods": {"on_each_member's_sign": {"agree": 4, "disagree": 0}, "on_each_pair's_order": {"agree": 6, "disagree": 0}}, "r²SCAN against r²SCAN+rVV10": {"on_each_member's_sign": {"agree": 4, "disagree": 0}, "on_each_pair's_order": {"agree": 6, "disagree": 0}, "mean_difference": 0.0075, "mean_absolute_difference_as_percent_of_the_mean_size": 0.2, "mean_absolute_difference_in_changes_between_members_as_percent_of_their_mean_size": 1.1}, "PBEsol against r²SCAN+rVV10": {"on_each_member's_sign": {"agree": 4, "disagree": 0}, "on_each_pair's_order": {"agree": 6, "disagree": 0}, "mean_difference": -0.475, "mean_absolute_difference_as_percent_of_the_mean_size": 14.6, "mean_absolute_difference_in_changes_between_members_as_percent_of_their_mean_size": 21.4}, "LDA against r²SCAN+rVV10": {"on_each_member's_sign": {"agree": 4, "disagree": 0}, "on_each_pair's_order": {"agree": 6, "disagree": 0}, "mean_difference": -0.423, "mean_absolute_difference_as_percent_of_the_mean_size": 13.0, "mean_absolute_difference_in_changes_between_members_as_percent_of_their_mean_size": 9.9}, "HSE06 against r²SCAN+rVV10": {"on_each_member's_sign": {"agree": 4, "disagree": 0}, "on_each_pair's_order": {"agree": 6, "disagree": 0}, "mean_difference": 0.823, "mean_absolute_difference_as_percent_of_the_mean_size": 25.4, "mean_absolute_difference_in_changes_between_members_as_percent_of_their_mean_size": 7.1}}}, {"quantity": "the barrier to uniform reversal by the layered hexagonal structure, in meV per formula unit", "methods_and_checks": ["DFT, from structures that the learned potential PET-MAD proposed. Each semilocal functional has its own relaxations, and any other method is a single point on those of r²SCAN+rVV10. A film is a bulk cell, strained from its own composition's stress-free wurtzite phase. A barrier is its top over the starting state, so it leaves out the larger climb from any lower structure on the way. Barriers have no measured values. The nearest checks against measurements follow, for r²SCAN+rVV10. The steepest slope of a uniform reversal's energy against its polarisation, in stress-free cells, against alloy films' coercive fields: 4.0 times as large on 9 values (mark 50%). This missed our marks. In clamped AlScN it's 6 times. Films switch by nuclei and moving walls. That slope's relative changes, against those of coercive fields: the changes are 39% off; 12 of 14 go the right way. This met our marks."], "members": [{"member": "Ti", "r²SCAN+rVV10": 477.8, "r²SCAN": 481.3, "PBEsol": 438.1, "LDA": 446.1, "HSE06": 472.5}, {"member": "Zr", "r²SCAN+rVV10": 473.9, "r²SCAN": 475.3, "PBEsol": 436.2, "LDA": 446.2, "HSE06": 465.8}, {"member": "Hf", "r²SCAN+rVV10": 476.8, "r²SCAN": 479.0, "PBEsol": 439.9, "LDA": 450.3, "HSE06": 473.0}, {"member": "Si", "r²SCAN+rVV10": 581.4, "r²SCAN": 583.1, "PBEsol": 541.1, "LDA": 553.8, "HSE06": 577.0}], "agreement": {"margin": 2.0, "all methods": {"on_each_member's_sign": {"agree": 4, "disagree": 0}, "on_each_pair's_order": {"agree": 4, "disagree": 1, "too_close_to_tell": 1}}, "r²SCAN against r²SCAN+rVV10": {"on_each_member's_sign": {"agree": 4, "disagree": 0}, "on_each_pair's_order": {"agree": 5, "disagree": 0, "too_close_to_tell": 1}, "mean_difference": 2.2, "mean_absolute_difference_as_percent_of_the_mean_size": 0.4, "mean_absolute_difference_in_changes_between_members_as_percent_of_their_mean_size": 2.1}, "PBEsol against r²SCAN+rVV10": {"on_each_member's_sign": {"agree": 4, "disagree": 0}, "on_each_pair's_order": {"agree": 4, "disagree": 0, "too_close_to_tell": 2}, "mean_difference": -38.6, "mean_absolute_difference_as_percent_of_the_mean_size": 7.7, "mean_absolute_difference_in_changes_between_members_as_percent_of_their_mean_size": 3.8}, "LDA against r²SCAN+rVV10": {"on_each_member's_sign": {"agree": 4, "disagree": 0}, "on_each_pair's_order": {"agree": 4, "disagree": 0, "too_close_to_tell": 2}, "mean_difference": -28.4, "mean_absolute_difference_as_percent_of_the_mean_size": 5.6, "mean_absolute_difference_in_changes_between_members_as_percent_of_their_mean_size": 4.9}, "HSE06 against r²SCAN+rVV10": {"on_each_member's_sign": {"agree": 4, "disagree": 0}, "on_each_pair's_order": {"agree": 5, "disagree": 0, "too_close_to_tell": 1}, "mean_difference": -5.4, "mean_absolute_difference_as_percent_of_the_mean_size": 1.1, "mean_absolute_difference_in_changes_between_members_as_percent_of_their_mean_size": 4.3}}}, {"quantity": "the barrier on the lowest free path found, in meV per formula unit", "methods_and_checks": ["DFT, from structures that the learned potential PET-MAD proposed. Each semilocal functional has its own relaxations, and any other method is a single point on those of r²SCAN+rVV10. A film is a bulk cell, strained from its own composition's stress-free wurtzite phase. A barrier is its top over the starting state, so it leaves out the larger climb from any lower structure on the way. On a free path the rows of atoms needn't reverse in step, so its barrier depends on the cell's size. The main method is r²SCAN+rVV10. The other methods have only the saddle that is highest in the main one. Barriers have no measured values. The nearest checks against measurements follow, for r²SCAN+rVV10. The steepest slope of a uniform reversal's energy against its polarisation, in stress-free cells, against alloy films' coercive fields: 4.0 times as large on 9 values (mark 50%). This missed our marks. In clamped AlScN it's 6 times. Films switch by nuclei and moving walls. That slope's relative changes, against those of coercive fields: the changes are 39% off; 12 of 14 go the right way. This met our marks."], "members": [{"member": "Ti", "r²SCAN+rVV10": 88.0, "r²SCAN": 83.8, "PBEsol": 86.3, "LDA": 90.1, "HSE06": 84.0}, {"member": "Zr", "r²SCAN+rVV10": 89.7, "r²SCAN": 85.6, "PBEsol": 88.5, "LDA": 92.1, "HSE06": 86.0}, {"member": "Hf", "r²SCAN+rVV10": 94.0, "r²SCAN": 89.8, "PBEsol": 91.6, "LDA": 95.8, "HSE06": 89.9}, {"member": "Si", "r²SCAN+rVV10": 90.0, "r²SCAN": 85.8, "PBEsol": 88.3, "LDA": 92.0, "HSE06": 86.5}], "agreement": {"margin": 2.0, "all methods": {"on_each_member's_sign": {"agree": 4, "disagree": 0}, "on_each_pair's_order": {"agree": 3, "disagree": 0, "too_close_to_tell": 3}}, "r²SCAN against r²SCAN+rVV10": {"on_each_member's_sign": {"agree": 4, "disagree": 0}, "on_each_pair's_order": {"agree": 3, "disagree": 0, "too_close_to_tell": 3}, "mean_difference": -4.18, "mean_absolute_difference_as_percent_of_the_mean_size": 4.6, "mean_absolute_difference_in_changes_between_members_as_percent_of_their_mean_size": 1.6}, "PBEsol against r²SCAN+rVV10": {"on_each_member's_sign": {"agree": 4, "disagree": 0}, "on_each_pair's_order": {"agree": 3, "disagree": 0, "too_close_to_tell": 3}, "mean_difference": -1.75, "mean_absolute_difference_as_percent_of_the_mean_size": 1.9, "mean_absolute_difference_in_changes_between_members_as_percent_of_their_mean_size": 19.7}, "LDA against r²SCAN+rVV10": {"on_each_member's_sign": {"agree": 4, "disagree": 0}, "on_each_pair's_order": {"agree": 3, "disagree": 0, "too_close_to_tell": 3}, "mean_difference": 2.07, "mean_absolute_difference_as_percent_of_the_mean_size": 2.3, "mean_absolute_difference_in_changes_between_members_as_percent_of_their_mean_size": 10.4}, "HSE06 against r²SCAN+rVV10": {"on_each_member's_sign": {"agree": 4, "disagree": 0}, "on_each_pair's_order": {"agree": 3, "disagree": 0, "too_close_to_tell": 3}, "mean_difference": -3.82, "mean_absolute_difference_as_percent_of_the_mean_size": 4.2, "mean_absolute_difference_in_changes_between_members_as_percent_of_their_mean_size": 11.5}}}, {"quantity": "the polarisation that reverses by the layered hexagonal structure, in μC/cm²", "methods_and_checks": ["DFT, from structures that the learned potential PET-MAD proposed. Each semilocal functional has its own relaxations, and any other method is a single point on those of r²SCAN+rVV10. A film is a bulk cell, strained from its own composition's stress-free wurtzite phase. The nearest checks against measurements follow, for r²SCAN+rVV10. The polarisation, against the remanent one of AlScN, AlBN, AlYN, AlGdN, GaScN and ZnMgO films: 7% off on 15 values (mark 10%); the changes are 37% off; 6 of 6 go the right way. This met our marks."], "members": [{"member": "Ti", "r²SCAN+rVV10": 139.4, "r²SCAN": 139.1, "PBEsol": 138.5, "LDA": 140.7}, {"member": "Zr", "r²SCAN+rVV10": 134.8, "r²SCAN": 134.5, "PBEsol": 133.9, "LDA": 135.9}, {"member": "Hf", "r²SCAN+rVV10": 135.3, "r²SCAN": 135.0, "PBEsol": 134.4, "LDA": 136.6}, {"member": "Si", "r²SCAN+rVV10": 144.9, "r²SCAN": 144.5, "PBEsol": 144.0, "LDA": 146.5}], "agreement": {"margin": 0.3, "all methods": {"on_each_member's_sign": {"agree": 4, "disagree": 0}, "on_each_pair's_order": {"agree": 6, "disagree": 0}}, "r²SCAN against r²SCAN+rVV10": {"on_each_member's_sign": {"agree": 4, "disagree": 0}, "on_each_pair's_order": {"agree": 6, "disagree": 0}, "mean_difference": -0.325, "mean_absolute_difference_as_percent_of_the_mean_size": 0.2, "mean_absolute_difference_in_changes_between_members_as_percent_of_their_mean_size": 0.9}, "PBEsol against r²SCAN+rVV10": {"on_each_member's_sign": {"agree": 4, "disagree": 0}, "on_each_pair's_order": {"agree": 6, "disagree": 0}, "mean_difference": -0.9, "mean_absolute_difference_as_percent_of_the_mean_size": 0.6, "mean_absolute_difference_in_changes_between_members_as_percent_of_their_mean_size": 0.0}, "LDA against r²SCAN+rVV10": {"on_each_member's_sign": {"agree": 4, "disagree": 0}, "on_each_pair's_order": {"agree": 6, "disagree": 0}, "mean_difference": 1.32, "mean_absolute_difference_as_percent_of_the_mean_size": 1.0, "mean_absolute_difference_in_changes_between_members_as_percent_of_their_mean_size": 4.4}}}]}